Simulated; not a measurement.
{"film": "amorphous AlN", "guest": "La", "method": "Plane-wave PAW DFT in our DFT code, at Γ, in fixed periodic cells with one added atom of the guest. Many starts were proposed by a learned potential, and r²SCAN found every structure here, with a cutoff of 330 eV, coarse grids and a held total spin. Energies are single points at those structures, with a free spin and the program's search for lower electronic states, in r²SCAN, r²SCAN+rVV10 and PBEsol at 570 eV, and in HSE06 and DD-PBE0 at 510 eV. (The cutoffs are smooth, and the program's warnings quote their upper ends, 10% higher.) Another method may prefer another site, spin or path than r²SCAN's. DD-PBE0 is PBE0 with 1/ε∞ of exact exchange, here 0.23. A full shell with a wide gap was tested for a magnetic state only in r²SCAN. There is no spin–orbit coupling, and no thermal or zero-point term. A cell's highest filled and lowest empty Kohn–Sham levels are given where they lie at the guest, shifted for its images, which can put them outside the gap.", "cells": "The film is modelled by 6 periodic cells, with no surface, which were chosen from 12 for a low energy and a wide gap. First the learned potential PET-MAD-S 1.6 quenched them from the melt at a median rate of about 100 K/ps, with springs to keep hot anions from pairing. r²SCAN, in an earlier build of our DFT code, then aged each by keeping whichever of over 100 local disturbances lowered it, and r²SCAN+rVV10 relaxed it to zero stress. This record uses 3 of them.", "check_against_measurements": "We found no measured energy of solution or charge level to check these against. Ten ions' bonds in silica, two silicate glasses and As₂Se₃ were a mean of 3.7% from those in X-ray absorption, and mostly too long, which missed our mark of 3%. The measured ions have compensating charges nearby, which these lack, and six are in a glass of another composition.", "known_errors": "Cells scatter by a median 0.14 eV, and in 10 trials another seed's first search moved the stablest energy by a mean of 0.15 eV (each about 6% of a typical one), and at worst by 0.65 eV. In cells four times as large, 9 energies at charge +1 moved by a mean of 0.02 eV (about 1%), 16 at +2 by 0.10 eV (2%), and 10 at higher charges by 0.25 eV (5%), and at worst by 0.53 eV. About a tenth of charged sites have a potential that is centred away from the guest, and can be further off. VASP's r²SCAN, at the same structures, differed from 21 energies of solution by a mean of 0.04 eV (1.5%). A search twice as hard found a site over 0.1 eV lower for 16 of 81 charges, and ended that much higher for 3. Real films have rarer and deeper sites, and other defects, than a few small cells do, and their density may differ.", "film_alone": {"atoms_in_a_cell": {"Al": 54, "N": 54}, "density_g_per_cm3": 3.11, "r²SCAN_permittivity_at_Γ_as_a_median_of_three_cells": {"static": 9.71, "optical": 4.26}, "gap_at_Γ_eV": {"r²SCAN": 2.81, "r²SCAN+rVV10": 2.77, "PBEsol": 2.27, "HSE06": 3.54, "DD-PBE0": 4.12}}, "definitions": "An energy of solution is that of moving one atom from its own crystal (fcc La, relaxed in each semilocal method on a dense mesh), or from the vacuum, to the lowest site found in a cell. Any electrons go to or from the middle of that method's gap. A real contact sets another Fermi level, and each eV higher adds the charge × 1 eV, so a negative energy needn't mean that the metal dissolves. A charge is the whole cell's, and needn't be the guest's oxidation state. Its images are corrected by Kumagai and Oba's scheme. Charges from 0 to +3 were tried. A learned potential relaxed over 100 starts in a cell, in its voids and its bonds, and at each charge r²SCAN relaxed the lowest few and some others. The guest replaces no atom, so a slow reaction with the film could end lower. A charge has values only if r²SCAN leaves no loose electron, hole or spin in the film in at least half of the cells, though the film's own bonds may take up or give a pair of electrons. A level under 0 or over the gap lies in a band. Two of the film's atoms count as bonded up to 0.33 Å over their covalent radii's sum, unless both are Si, Ge, B or P and they share two or more N, O or C neighbours. A bond is listed as broken or made only if their distance also changes by over 0.5 Å, and a metal's contacts with metals, Si or Ge aren't listed.", "stablest_charge_at_mid-gap": {"r²SCAN": "+1", "r²SCAN+rVV10": "+1", "PBEsol": "+1", "HSE06": "+1", "DD-PBE0": "+1"}, "its_mean_energy_of_solution_eV": {"from_its_crystal": {"r²SCAN": -0.21, "r²SCAN+rVV10": -0.48, "PBEsol": -0.61}, "from_the_free_atom": {"r²SCAN": -4.14, "r²SCAN+rVV10": -4.7, "PBEsol": -5.35, "HSE06": -4.42, "DD-PBE0": -4.42}}, "references'_moments_μB": {"the_free_atom": {"r²SCAN": 3.0, "r²SCAN+rVV10": 3.0, "PBEsol": 1.0, "HSE06": 1.0, "DD-PBE0": 1.0}}, "mean_charge_levels_over_the_valence_edge_eV": {"r²SCAN": {"+3/+1": 1.13}, "r²SCAN+rVV10": {"+3/+1": 1.13}, "PBEsol": {"+3/+1": 0.93}, "HSE06": {"+3/+1": 1.7}, "DD-PBE0": {"+3/+1": 1.99}}, "methods_agree_on": {"the_stablest_charge": true, "the_sign_from_its_crystal": true, "the_sign_from_the_free_atom": true}, "by_charge": {"+1": {"mean_from_its_crystal_eV": {"r²SCAN": -0.21, "r²SCAN+rVV10": -0.48, "PBEsol": -0.61}, "mean_from_the_free_atom_eV": {"r²SCAN": -4.14, "r²SCAN+rVV10": -4.7, "PBEsol": -5.35, "HSE06": -4.42, "DD-PBE0": -4.42}, "r²SCAN_lowest_sites": {"cell 1": {"from_its_crystal_eV": -1.1, "charge_correction_in_that_eV": 0.17, "film's_bonds_changed": {"broken": {"Al–N": 11}, "made": {"Al–N": 9}}, "neighbours_Å": "N 2.42, N 2.51, N 2.56, N 2.57, N 2.60, N 2.93, N 3.17, N 3.19", "cell's_moment_μB": 0, "atoms_within_3.6_Å_of_the_guest_xyz": "N -1.44 0.99 1.67; N 0.38 -1.99 1.49; N -1.45 1.34 -1.63; N 2.11 1.29 -0.69; N -0.75 -2.17 -1.23; N 2.27 -1.70 -0.72; Al 1.71 2.39 0.72; Al 0.98 -1.92 -2.28; N 0.02 3.16 0.27; N 1.52 1.51 2.37; Al -0.21 -3.21 0.22; Al -0.20 0.99 3.06; Al 3.22 -0.12 -0.31; Al -1.65 2.72 1.14; N -2.53 -1.81 1.37; Al 1.98 -2.63 0.85; Al -2.49 -2.29 -0.55; Al -0.58 2.99 -1.59; Al -3.00 0.01 1.78; Al -3.13 0.77 -1.37; Al -1.02 -2.02 2.68; Al -0.67 1.01 -3.31"}, "cell 2": {"from_its_crystal_eV": 0.13, "charge_correction_in_that_eV": 0.19, "film's_bonds_changed": {"broken": {"Al–N": 9}, "made": {"Al–N": 8}}, "neighbours_Å": "N 2.29, N 2.40, N 2.58, N 2.74, N 2.97, N 3.04, N 3.13, N 3.15, Al 3.19, Al 3.30", "guest's_Bader_charge_e": 1.92, "cell's_moment_μB": 0, "atoms_within_3.6_Å_of_the_guest_xyz": "N 1.22 -1.58 1.12; N -1.99 -1.25 0.46; N 1.58 -0.78 -1.88; N -0.53 1.25 -2.38; N 2.89 0.56 0.42; Al 0.15 -0.51 -2.96; N -2.42 1.55 0.99; N 0.10 2.41 2.00; N -0.82 -0.37 3.02; Al 1.01 -0.96 2.87; Al 2.02 1.71 1.78; Al -3.23 0.08 -0.01; Al 2.80 0.58 -1.50; Al -2.05 -2.33 -0.97; Al -1.38 1.37 2.66; N -1.24 -1.74 -2.56; Al 3.05 -1.25 0.87; Al 0.41 2.87 -1.80; Al -1.96 -1.66 2.32; Al -1.26 3.21 0.86"}, "cell 3": {"from_its_crystal_eV": 0.35, "charge_correction_in_that_eV": 0.23, "film's_bonds_changed": {"broken": {"Al–N": 20}, "made": {"Al–N": 17}}, "neighbours_Å": "N 2.30, N 2.41, N 2.45, N 2.54, N 2.56, N 3.06", "cell's_moment_μB": 0, "atoms_within_3.6_Å_of_the_guest_xyz": "N 0.01 -1.79 -1.44; N 0.34 -0.87 2.22; N 1.78 1.63 -0.42; N -1.04 1.87 -1.37; N -2.15 0.50 1.29; Al -1.45 -0.92 2.16; Al -2.52 1.59 -0.11; Al 0.76 2.11 -1.99; Al 1.32 -1.00 -2.51; Al 3.01 0.25 -0.09; N 2.55 -1.31 -1.07; Al 1.35 -2.81 -0.62; Al 1.47 0.38 2.84; Al 1.17 2.98 0.75; N -1.63 -2.64 1.43; N 1.12 0.76 -3.16; N 1.10 2.26 2.50; Al -1.40 -2.10 -2.53"}}}, "+2": {"mean_from_its_crystal_eV": {"r²SCAN": 0.09, "r²SCAN+rVV10": -0.21, "PBEsol": -0.24}, "mean_from_the_free_atom_eV": {"r²SCAN": -3.84, "r²SCAN+rVV10": -4.42, "PBEsol": -4.99, "HSE06": -4.22, "DD-PBE0": -4.23}, "r²SCAN_lowest_sites": {"cell 1": {"from_its_crystal_eV": -0.81, "charge_correction_in_that_eV": 0.61, "film's_bonds_changed": {"broken": {"Al–N": 11}, "made": {"Al–N": 9}}, "neighbours_Å": "N 2.46, N 2.54, N 2.54, N 2.55, N 2.56, N 2.90, N 3.20", "guest's_Bader_charge_e": 1.94, "cell's_moment_μB": 1.0, "atoms_within_3.6_Å_of_the_guest_xyz": "N -1.42 0.98 1.74; N 0.39 -1.94 1.59; N -1.46 1.37 -1.56; N 2.12 1.30 -0.57; N -0.74 -2.17 -1.13; N 2.27 -1.69 -0.62; Al 1.71 2.41 0.83; Al 1.00 -1.92 -2.19; Al -0.15 0.84 3.04; N 0.03 3.18 0.38; Al -0.20 -3.19 0.33; Al 3.24 -0.11 -0.20; N 1.51 1.55 2.53; Al -2.48 -2.28 -0.45; Al -1.63 2.72 1.24; Al -0.58 3.02 -1.48; Al 1.99 -2.60 0.97; N -2.52 -1.81 1.47; Al -0.65 1.05 -3.23; Al -3.13 0.78 -1.27; N -0.14 -0.76 -3.42; Al -2.99 0.01 1.87; Al -1.02 -2.03 2.78"}, "cell 2": {"from_its_crystal_eV": 0.02, "charge_correction_in_that_eV": 0.77, "film's_bonds_changed": {"broken": {"Al–N": 8}, "made": {"Al–N": 7}}, "neighbours_Å": "N 2.29, N 2.59, N 2.72, Al 2.83, N 2.83, N 2.83, N 3.01, N 3.05, Al 3.07, N 3.17", "guest's_Bader_charge_e": 1.67, "cell's_moment_μB": 1.0, "guest's_Hirshfeld_moment_μB": 0.29, "highest_filled_level": {"over_the_film's_valence_edge_eV": 0.83, "share_on_the_guest": 0.21}, "atoms_within_3.6_Å_of_the_guest_xyz": "N 1.11 -1.70 1.08; N 1.49 -0.87 -1.93; N -0.66 1.14 -2.39; Al -1.07 -2.48 -0.83; N -2.28 -1.63 0.37; N 2.77 0.45 0.38; N -2.50 1.37 0.96; N 0.00 2.30 1.99; Al 0.04 -0.62 -3.00; Al 1.92 1.61 1.77; Al 2.71 0.49 -1.55; Al 0.89 -1.09 2.84; N -0.94 -0.52 2.98; Al 0.32 2.72 -1.86; Al -1.45 1.26 2.70; Al -3.32 -0.09 -0.05; Al 2.93 -1.37 0.83; Al -1.35 3.05 0.84; N -1.31 -1.89 -2.61; N 2.11 2.33 -1.68; Al -2.09 -1.81 2.29"}, "cell 3": {"from_its_crystal_eV": 1.07, "charge_correction_in_that_eV": 0.81, "film's_bonds_changed": {"broken": {"Al–N": 7}, "made": {"Al–N": 6}}, "neighbours_Å": "N 2.40, N 2.44, N 2.62, N 2.66, Al 3.02, N 3.15, N 3.18, N 3.26", "guest's_Bader_charge_e": 1.74, "cell's_moment_μB": 1.0, "guest's_Hirshfeld_moment_μB": 0.31, "highest_filled_level": {"over_the_film's_valence_edge_eV": 0.43, "share_on_the_guest": 0.23}, "atoms_within_3.6_Å_of_the_guest_xyz": "N -0.61 -0.31 -2.30; N 0.03 -1.61 1.83; N -0.19 2.10 1.55; N 2.37 -1.19 0.18; Al 1.93 -1.17 1.94; Al -2.24 -1.98 0.44; Al 1.85 1.89 1.58; Al -0.36 1.46 -2.71; N -2.88 0.82 0.96; Al 0.39 -1.86 -2.53; N 0.43 -2.98 -1.03; N -0.81 2.79 -1.48; Al -1.80 1.46 2.38; Al 0.14 -3.25 0.93; N 2.95 1.82 0.07; N 2.33 0.51 2.65; Al -0.51 3.52 0.28"}}}, "+3": {"mean_from_its_crystal_eV": {"r²SCAN": 0.34, "r²SCAN+rVV10": 0.02, "PBEsol": -0.2}, "mean_from_the_free_atom_eV": {"r²SCAN": -3.59, "r²SCAN+rVV10": -4.19, "PBEsol": -4.95, "HSE06": -4.28, "DD-PBE0": -4.28}, "r²SCAN_lowest_sites": {"cell 1": {"from_its_crystal_eV": -0.38, "charge_correction_in_that_eV": 1.38, "film's_bonds_changed": {"broken": {"Al–N": 10}, "made": {"Al–N": 10}}, "neighbours_Å": "N 2.46, N 2.46, N 2.50, N 2.52, N 2.66, N 2.90, N 3.21, N 3.23", "guest's_Bader_charge_e": 1.91, "cell's_moment_μB": 0, "atoms_within_3.6_Å_of_the_guest_xyz": "N -1.31 0.84 1.90; N -1.48 1.39 -1.39; N -0.69 -2.24 -0.86; N 2.17 1.24 -0.30; N 0.42 -1.80 1.91; N 2.30 -1.73 -0.35; Al 0.08 0.24 2.96; Al 1.05 -2.01 -1.92; Al 1.71 2.31 1.09; N 0.08 3.15 0.63; Al -0.17 -3.15 0.66; N -0.10 -0.79 -3.13; Al -0.61 1.04 -3.02; Al 3.28 -0.16 0.07; Al -0.56 3.01 -1.22; Al -3.11 0.75 -1.02; Al -2.45 -2.34 -0.19; Al -1.54 2.61 1.53; Al 2.04 -2.57 1.27; N 1.50 1.45 2.83; N -2.48 -1.92 1.74; Al -2.92 -0.07 2.11"}, "cell 2": {"from_its_crystal_eV": 0.17, "charge_correction_in_that_eV": 1.59, "film's_bonds_changed": {"broken": {"Al–N": 8}, "made": {"Al–N": 8}}, "neighbours_Å": "N 2.36, N 2.63, N 2.69, N 2.74, N 2.84, N 2.85, N 2.85, Al 3.00, Al 3.04, N 3.16", "guest's_Bader_charge_e": 1.91, "cell's_moment_μB": 0, "atoms_within_3.6_Å_of_the_guest_xyz": "N 1.04 -1.90 0.94; N 1.50 -1.01 -1.90; N -0.61 0.99 -2.42; N -2.08 -1.77 0.28; N 0.08 2.10 1.91; N 2.82 0.28 0.35; N -2.42 1.21 0.92; Al -0.87 -2.74 -0.86; Al 2.02 1.45 1.75; Al 0.11 -0.75 -3.02; N -0.89 -0.68 2.95; Al 0.91 -1.26 2.76; Al 2.76 0.34 -1.57; Al 0.37 2.57 -1.93; Al -1.37 1.10 2.71; Al -3.23 -0.25 -0.11; Al -1.30 2.88 0.80; Al 2.95 -1.54 0.76; N -1.22 -2.02 -2.58; N 2.15 2.18 -1.72"}, "cell 3": {"from_its_crystal_eV": 1.23, "charge_correction_in_that_eV": 1.69, "film's_bonds_changed": {"broken": {"Al–N": 8}, "made": {"Al–N": 6}}, "neighbours_Å": "N 2.34, N 2.40, N 2.52, N 2.61, Al 3.02, N 3.17, N 3.29, N 3.33", "guest's_Bader_charge_e": 1.96, "cell's_moment_μB": 0, "atoms_within_3.6_Å_of_the_guest_xyz": "N -0.75 -1.58 1.55; N -0.79 -0.31 -2.24; N 2.21 -1.19 0.17; N -0.36 2.06 1.56; Al 1.67 1.92 1.62; Al -0.58 1.45 -2.69; Al 0.18 -1.89 -2.51; N 0.24 -3.00 -0.99; Al 2.37 -1.08 1.93; Al -2.38 -2.12 0.67; N 2.72 1.80 0.08; N -1.01 2.77 -1.45; N -3.09 0.75 0.99; Al -1.98 1.40 2.38; Al -0.10 -3.28 0.96; Al 3.42 0.05 -0.42; N 2.22 0.54 2.66; Al -0.72 3.50 0.31"}}}}, "charges_with_no_value": {"0": "In r²SCAN an electron lies in the film, away from the guest, in most or all of the cells."}, "doubts": ["Some of these results are doubtful; see the notes after them."], "notes_on_the_results": {"doubts": ["At charge +1 in cell 2, the film ends 0.13 eV lower in r²SCAN once the guest is taken out again, and that gain isn't counted.", "At charge +2 in cell 1, in r²SCAN, r²SCAN+rVV10, PBEsol, HSE06 and DD-PBE0, much of the spin lies in the film, away from the guest.", "At charge +2 in cell 1, the program questions the state or energy in r²SCAN+rVV10 and PBEsol (unconfirmed_state).", "At charge +2 in cell 2, the film ends 0.13 eV lower in r²SCAN once the guest is taken out again, and that gain isn't counted.", "At charge +3 in cell 2, the film ends 0.13 eV lower in r²SCAN once the guest is taken out again, and that gain isn't counted."]}, "run_times": ["the guest's starting places, by geometry alone, 3 runs: 8 to 10 s each on 4 vCPUs (Intel Xeon).", "relaxations with a learned potential, and not DFT, 24 runs (109 atoms): 5 to 21 s each on one shared H100.", "relaxations at each charge, in r²SCAN at the searches' cutoff, in our DFT code, 3 runs (109 atoms): 68 to 78 s each on one H200.", "single points in r²SCAN, then r²SCAN+rVV10, then PBEsol, with the search for lower states, in our DFT code, 12 runs (108 to 109 atoms): 38 to 787 s each on 8 vCPUs (AMD EPYC, Intel Xeon).", "single points in HSE06, then DD-PBE0, with the search for lower states, in our DFT code, 3 runs (108 atoms): 12 to 17 s each on one H200.", "relaxations at each charge, in r²SCAN at the searches' cutoff, in our DFT code, 3 runs (109 atoms): 111 to 372 s each on 4 vCPUs (Intel Xeon).", "single points in HSE06, then DD-PBE0, with the search for lower states, in our DFT code, 3 runs (109 atoms): 13 to 31 s each on one H100.", "relaxations of the film with the guest taken out, in r²SCAN at the searches' cutoff, in our DFT code, 3 runs (108 atoms): 294 to 655 s each on 4 vCPUs (Intel Xeon).", "single points in r²SCAN, with the search for lower states, in our DFT code, 3 runs (108 atoms): 90 to 400 s each on 8 vCPUs (AMD EPYC, Intel Xeon).", "single points in HSE06, then DD-PBE0, with the search for lower states, in our DFT code, 6 runs (109 atoms): 116 to 950 s each on 16 vCPUs (AMD EPYC, Intel Xeon, Intel Xeon 6975P-C, Intel Xeon Platinum 8488C).", "the free atom in r²SCAN, in our DFT code (1 atoms): 119 s on 8 vCPUs (AMD EPYC).", "the free atom in r²SCAN+rVV10, in our DFT code (1 atoms): 150 s on 8 vCPUs (AMD EPYC).", "the free atom in PBEsol, in our DFT code (1 atoms): 238 s on 8 vCPUs (AMD EPYC).", "the free atom in HSE06, in our DFT code (1 atoms): 66 s on 8 vCPUs (AMD EPYC).", "the free atom in DD-PBE0, in our DFT code (1 atoms): 69 s on 8 vCPUs (AMD EPYC).", "the guest's own crystal, relaxed in r²SCAN, in our DFT code (1 atoms): 37 s on 8 vCPUs (AMD EPYC).", "the guest's own crystal, relaxed in r²SCAN+rVV10, in our DFT code (1 atoms): 22 s on 8 vCPUs (AMD EPYC).", "the guest's own crystal, relaxed in PBEsol, in our DFT code (1 atoms): 11 s on 8 vCPUs (AMD EPYC)."]}